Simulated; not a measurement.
{"formula": "ZnFeI4", "space_group": "I-4", "property": "effective masses", "method": {"name": "r²SCAN+U+rVV10 without spin–orbit coupling or phonons, as the bare bands' conductivity masses, averaged over each edge's carriers at 300 K", "program": "The DFT code and BoltzTraP2 26.3.1"}, "notes": ["A carrier's mass is the harmonic mean over directions.", "The distance to the next band is the least at one k-point, among the states within 0.1 eV of the edge.", "The masses are averaged over magnetic domains.", "Spin–orbit coupling on its heavy atoms can change the masses markedly.", "The moments are held in their order, which a real crystal may have lost at 300 K. Another order, even of nearly the same energy, can halve or double a heavy mass.", "These masses can depend strongly on the U, and with the same U two codes differed by a quarter in one of our tests. Real carriers in such a crystal may hop as small polarons, which are left out.", "The remaining notes are on the crystal's structure and ground state.", "In our tests on five chlorides and bromides, the gap in r²SCAN with a U was up to 1.5 eV too narrow.", "With spin–orbit coupling a gap in r²SCAN+U+rVV10 is usually too narrow, so it needn't be nearer the real one than the gap without.", "r²SCAN+U+rVV10 can choose the wrong magnetic order, or give one to a crystal that really has none."], "caution": "Some of these results are doubtful; see the notes after them.", "structure": {"cell": {"a": 6.107, "c": 11.84}, "sites": [["Zn", "2a", 0, 0, 0], ["Fe", "2c", 0, 0.5, 0.25], ["I", "8g", 0.2558, 0.2471, 0.1234]], "relaxed_in": "r²SCAN+U+rVV10 (U = 2.5 eV on Fe)", "starting_structure": "a calculated one from the Alexandria database"}, "values": {"electron_mass_mₑ": 24, "electron_masses_by_direction_mₑ": {"in the ab plane": 24, "along c": 23}, "electron_density_of_states_mass_mₑ": 11, "effective_density_of_conduction_states_at_300_K_per_cm3": 9.6e+20, "distance_to_the_next_conduction_band_of_its_spin_eV": 0.11, "hole_mass_mₑ": 2.1, "hole_masses_by_direction_mₑ": {"in the ab plane": 2.7, "along c": 1.5}, "hole_density_of_states_mass_mₑ": 3.3, "effective_density_of_valence_states_at_300_K_per_cm3": 1.5e+20, "distance_to_the_next_valence_band_of_its_spin_eV": 0.05}, "ground_state": {"method": "r²SCAN+U+rVV10", "program": "dft", "energy_above_hull_meV_per_atom": 23, "magnetic_order": "antiferromagnetic"}, "notes_on_the_results": {"notes": ["The magnetic cell is twice as large as the crystal's primitive cell. That folds the bands, so the next band can be the same one, brought from another wavevector."], "on_the_method": {"known_error": "We have no test on magnets or on bands as narrow as its electrons', whose masses depend strongly on the functional and the U, and whose real carriers often hop as small polarons."}}, "run_times": {"this_property": ["r²SCAN+U+rVV10 single point with band energies, 5 runs (12 atoms, 108 k-points, spin-polarised): from 62 s (bands at 71 k-points) to 3.9 min (bands at 294 k-points) on 16 vCPUs (Intel Xeon), summing to 14 min.", "BoltzTraP2, band interpolation and Boltzmann transport (12 atoms, 16 bands, 600 irreducible k-points): 16 s on 4 vCPUs (Intel Xeon).", "Together these used 3.7 vCPU-hours."]}}